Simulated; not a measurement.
{"formula": "Bi3ScS6", "space_group": "P2_1/m", "property": "Seebeck coefficient against doping and temperature", "of": {"carriers": "electrons"}, "method": {"name": "Boltzmann equation at a constant relaxation time, on HSE06's bands with spin–orbit coupling, as our own script fitted them to its levels and r²SCAN's", "program": "The DFT code and BoltzTraP2 26.3.1", "known_error": "In our tests on 16 doped crystals with gaps under 1 eV in r²SCAN, it missed 66 measured coefficients by 20 μV/K in the median, and nine in ten by under 70. Our checks add no k-points between the lines that a note describes, so a value can occasionally be off by several times what they show, above all where many bands cross near an edge, as in a supercell."}, "notes": ["Each mass is that of one parabolic band with as many electrons and the same conductivity or Seebeck coefficient. Those are of the electrons alone, and count the undoped crystal's own among them.", "The values without an axis are for grains of all orientations side by side. In so low a symmetry the axes are the conductivity's principal ones, which are found anew at each doping and temperature.", "While one sign of carrier conducts, the coefficient depends on how the relaxation time changes with energy, and not on its length. The second set of values has scattering in proportion to the density of states, which in doped crystals missed measurements by more, nearly always falling short, and sometimes had the wrong sign.", "The highest power factor is sought among the dopings of 10¹⁷ to 10²¹ per cm³ that give the coefficient the carriers' own sign, and leave the Fermi level within 0.5 eV of the gap.", "Doping only moves the Fermi level in the static crystal's bands, which is crude at 10²¹ per cm³. Phonon drag and polarons are left out, and whether the crystal can be so doped or so heated isn't calculated.", "The remaining notes are on the crystal's structure and ground state.", "Without spin–orbit coupling, the gap in r²SCAN+rVV10 of a compound of Pb, Bi or Po can be far wider than the real one, as it is in PbTe and Bi₂Te₃.", "With spin–orbit coupling a gap in r²SCAN+rVV10 is usually too narrow, so it needn't be nearer the real one than the gap without."], "caution": "Some of these results are doubtful; see the notes after them.", "values": {"net_doping_per_cm3": [1e+18, 1e+19, 1e+20, 1e+21], "seebeck_coefficient_microvolt_per_K": {"300 K": [-455, -264, -114, -12], "600 K": [-562, -366, -182, -29], "900 K": [-584, -415, -222, -49]}, "seebeck_coefficient_with_scattering_by_density_of_states_microvolt_per_K": {"300 K": [-382, -191, -50, -8], "600 K": [-486, -290, -116, -7], "900 K": [-530, -350, -163, -18]}, "seebeck_coefficient_by_axis_microvolt_per_K": {"best conducting": {"300 K": [-460, -269, -119, 2], "600 K": [-564, -367, -181, -10], "900 K": [-593, -409, -214, -26]}, "second": {"300 K": [-454, -265, -127, -26], "600 K": [-582, -386, -205, -48], "900 K": [-589, -440, -248, -70]}, "third": {"300 K": [-441, -247, -81, -30], "600 K": [-531, -334, -151, -57], "900 K": [-541, -394, -207, -80]}}, "conductivity_over_relaxation_time_1e18_per_ohm_m_s": {"300 K": [0.04, 0.39, 3.3, 16], "600 K": [0.031, 0.31, 2.8, 15], "900 K": [0.026, 0.25, 2.3, 13]}, "conductivity_over_relaxation_time_by_axis_1e18_per_ohm_m_s": {"best conducting": {"300 K": [0.07, 0.68, 6.1, 25], "600 K": [0.056, 0.56, 5.1, 23], "900 K": [0.046, 0.44, 4.1, 21]}, "second": {"300 K": [0.025, 0.24, 2.1, 17], "600 K": [0.021, 0.21, 2.0, 15], "900 K": [0.02, 0.19, 1.8, 14]}, "third": {"300 K": [0.025, 0.24, 1.7, 5.7], "600 K": [0.016, 0.15, 1.2, 5.5], "900 K": [0.012, 0.11, 0.95, 5.4]}}, "undoped_seebeck_coefficient_microvolt_per_K": {"600 K": -257, "900 K": -172}, "undoped_seebeck_coefficient_with_scattering_by_density_of_states_microvolt_per_K": {"600 K": -477, "900 K": -324}, "undoped_seebeck_coefficient_by_axis_microvolt_per_K": {"best conducting": {"600 K": -585, "900 K": -427}, "second": {"600 K": 23, "900 K": 48}, "third": {"600 K": 94, "900 K": 74}}, "undoped_conductivity_over_relaxation_time_1e18_per_ohm_m_s": {"600 K": 0.00013, "900 K": 0.0069}, "undoped_conductivity_over_relaxation_time_by_axis_1e18_per_ohm_m_s": {"best conducting": {"600 K": 0.00019, "900 K": 0.0098}, "second": {"600 K": 0.00011, "900 K": 0.0067}, "third": {"600 K": 8.7e-05, "900 K": 0.0042}}, "undoped_carriers_of_each_sign_per_cm3": {"600 K": 2600000000000000.0, "900 K": 1.7e+17}, "fermi_level_above_the_conduction_band_bottom_eV": {"300 K": [-0.07, -0.01, 0.09, 0.31], "600 K": [-0.21, -0.09, 0.05, 0.3], "900 K": [-0.37, -0.19, 0.0, 0.29]}, "conductivity_mass_in_electron_masses": {"300 K": [0.71, 0.73, 0.86, 1.8], "600 K": [0.91, 0.92, 1.0, 1.9], "900 K": [1.1, 1.1, 1.2, 2.1]}, "seebeck_mass_in_electron_masses": {"300 K": [0.74, 0.76, 0.91, 0.39], "600 K": [0.85, 0.86, 0.88, 0.49], "900 K": [0.84, 0.84, 0.83, 0.55]}, "highest_power_factor_over_relaxation_time_1e10_W_per_m_K2_s": {"300 K": 4.3, "600 K": 9.3, "900 K": 12}, "doping_at_that_power_factor_per_cm3": {"300 K": 1e+20, "600 K": 1e+20, "900 K": 2e+20}, "seebeck_coefficient_at_that_power_factor_microvolt_per_K": {"300 K": -113, "600 K": -163, "900 K": -179}, "gap_of_these_bands_eV": 1.07}, "structure": {"cell": {"a": 11.272, "b": 3.857, "c": 11.419, "beta": 103.52}, "sites": [["Bi", "2e", 0.088, 0.25, 0.1649], ["Bi", "2e", 0.3464, 0.25, 0.9143], ["Bi", "2e", 0.8039, 0.25, 0.5087], ["Sc", "2e", 0.4669, 0.25, 0.3221], ["S", "2e", 0.0372, 0.25, 0.3814], ["S", "2e", 0.0751, 0.25, 0.8961], ["S", "2e", 0.4037, 0.25, 0.5437], ["S", "2e", 0.5658, 0.25, 0.8749], ["S", "2e", 0.6855, 0.25, 0.2462], ["S", "2e", 0.7151, 0.25, 0.7014]], "relaxed_in": "r²SCAN+rVV10", "starting_structure": "a calculated one from the Alexandria database"}, "ground_state": {"method": "r²SCAN+rVV10", "program": "dft", "energy_above_hull_meV_per_atom": 84, "magnetic_order": "none"}, "notes_on_the_results": {"notes": ["The bands are r²SCAN's, corrected by a fit to HSE06's own levels at 36 k-points. Near the edges the fit misses a point that is left out of it by about 5 meV, on average.", "The bands have a gap of 1.07 eV, against a gap of 0.77 eV in r²SCAN with spin–orbit coupling.", "Within 0.3 eV of their bottom, the conduction bands have minima at the zone-boundary point k = (0, 0, 0.5) (one valley). Here k is in the reciprocal axes of the conventional cell. Valleys with a barrier of under 15 meV between them count as one. Where two bands cross, the interpolation can make the crossing look like a valley.", "The sums count the calculated bands' states within 1.2 eV of the band edges, with BoltzTraP2's limit on the Fermi function's argument (fd._FD_XMAX) set to 60. For the second set, our script finds the mean squared velocity at each energy in bins of 0.005 meV, on up to eight randomly shifted k-meshes.", "BoltzTraP2 interpolated the bands from 514 k-points that symmetry leaves distinct, and misses further points near the edges by about 1 meV. The crystal's lattice planes lie up to 11.1 Å apart, so each k-point near a band edge was put on a line of 12 across the zone, at right angles to those planes. As a check, the sums were repeated with lines of half as many, and with a Fourier series that is smoother from one line to the next, each time with other random shifts. That changes the given tables of Seebeck coefficients and conductivities by 2% or less, with a coefficient's size taken as at least 86 μV/K and at most 500.", "The undoped crystal's own electrons and holes change the coefficient by 10 μV/K or more up to 10¹⁸ per cm³ at 900 K, and the second set's often at heavier doping and lower temperature too. Those values hang on the gap, and on giving electrons and holes the same relaxation time.", "The undoped values hang on the gap, and the coefficient above all on the assumption that electrons and holes have the same relaxation time. At 600 K they hold only for a perfect crystal, since a real one's defects can outnumber so few carriers. At 300 K so few carriers cross the gap that they aren't given."]}, "run_times": {"this_property": ["r²SCAN single point (20 atoms, 20 k-points): 15 s on 4 vCPUs (AMD EPYC).", "r²SCAN single point (20 atoms, 90 k-points): 12 s on 16 vCPUs (AMD EPYC).", "r²SCAN single point with band energies, 2 runs (20 atoms, 20 k-points): 16 s (bands at 33 k-points) and 17 s (bands at 73 k-points) on 16 vCPUs.", "r²SCAN+SOC single point with band energies, 6 runs (20 atoms, 20 k-points): from 14 s (bands at 9 k-points) to 1.8 min (bands at 58 k-points) on 16 vCPUs, summing to 6.8 min.", "Gaussian-process model of a hybrid's correction to the bands, 3 runs: 1 to 2 s each on 4 vCPUs (AMD EPYC), summing to 4 s.", "HSE06+SOC single point with band energies, 5 runs (20 atoms, 15 k-points, bands at 6 k-points, light settings): 1.9 to 2.8 min each on 32 vCPUs (Intel Xeon), summing to 12 min.", "r²SCAN+SOC single point with band energies, 5 runs (20 atoms, 20 k-points): from 79 s to 3.1 min (both of those: bands at 70 k-points) on 16 vCPUs (Intel Xeon), summing to 12 min.", "BoltzTraP2, band interpolation and Boltzmann transport, 3 runs (20 atoms, 12 bands): from 7 s (415 irreducible k-points) to 8 s (514 irreducible k-points) on 4 vCPUs (AMD EPYC), summing to 22 s.", "BoltzTraP2, band interpolation and search for valleys (20 atoms, 12 bands, 173 irreducible k-points): 2 s on 4 vCPUs (AMD EPYC).", "Together these used 11 vCPU-hours."]}}